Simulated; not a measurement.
{"what": "Modifying a surface, as before an etch: added HCl, on bare amorphous InGaZnO₄", "coverage": "9 HCl molecules in the cell, which is 7.7 per nm²", "series": "The coverage changes, through 1, 2, 4, 7, 9 and 14 in the cell.", "method": "Plane-wave PAW DFT in our DFT code, with a smooth cutoff centred on 570 eV, a Γ-centred 2×2 mesh, a dipole correction, and Gaussian smearing of 0.02 eV, extrapolated to zero. Slabs and gases were relaxed in r²SCAN+rVV10. RPBE, rev-vdW-DF2 and HSE06 are single points on the r²SCAN+rVV10 structures and lattice, and of those only rev-vdW-DF2 has dispersion. The cell keeps the untreated lattice, so a modified layer can be strained. Energies have no zero-point, thermal or spin–orbit terms, and none is a barrier. Each slab's energy had a search for lower electronic states, spin-polarised ones included (a lighter one in HSE06). Each gas is the lowest of a few shapes, in each functional's own lowest spin, which needn't be the measured ground state.", "starting_surface": "Ga₁₂In₁₂Zn₁₂H₆O₅₁, over 116.4 Å². The slab was cut from a glass that the learned potential PET-MAD-S 1.6 quenched from the melt, and that r²SCAN+rVV10 relaxed to zero stress. Its lower part is held, and carries three split water molecules. That potential placed the water, and annealed the slab, and r²SCAN+rVV10 then chose among several forms. This is one patch of 1.2 nm² of one glass, whose sites differ from each other and from other patches'.", "search": "Basin hopping with short anneals, on the learned potentials PET-MAD-XS and PET-MAD-S (1.6), which have no spin, tried 10,610 structures, with the added atoms on the surface, in its bonds and beneath it. From the lowest, 200 more were tried on another learned potential. The lowest structures at a neighbouring coverage (after a further search) and with other added elements were also tried here, first on a learned potential. The structure shown was missed by this coverage's own search, and found by a further search from a neighbouring coverage's lowest. The surface's own atoms could move, but none was added or lost. A structure didn't count if a molecule had come off (but for a hydride that hydrogen bonds hold), if two like added atoms had bonded, if one lay among the held atoms, or if it stood over 6 Å above the starting top. DFT calculated 24 of them and relaxed 19, with PET-MAD-S choosing the optimiser's steps. The lowest in this cell needn't be the real surface's form, nor one that it can reach.", "known_errors": "This surface's values haven't been checked against measurements. On elemental metals, r²SCAN+rVV10 overbound 14 measured adatoms by a mean 12% of their bonds (0.41 eV), and RPBE erred by 5%. Against nine measured enthalpies of reactions among main-group gases, the bare electronic energies were off by a mean 2% (0.16 eV) in r²SCAN+rVV10, 8% in RPBE, 5% in rev-vdW-DF2 and 2% in HSE06. Against four of tungsten's fluorides, which also lack spin–orbit coupling, r²SCAN+rVV10 overbound by a mean 7% (0.9 eV). Removal energies haven't been checked against measurements, and aren't etch rates. They can jump by several eV between coverages, with how well the hole heals. Of about 1,600 whose remaining atoms another calculation also reached, a fifth were over 10% lower with the rest in its lowest known form. RPBE's removal energies can be far below the others'. In one test each on Si, TiN and HfO₂, relaxing the slabs in RPBE at its own volume raised them by 1, 5 and 19% (up to 0.65 eV), which closed under a fifth of that difference. A second search, twice as hard and from another seed, ended over 0.05 eV a cell above or below the first in 3 of 78 plain overlayers, and in 33 of 76 rebuilt layers. Those 33 differed by a median 3% of the mean reaction energy (0.04 eV), and four by over 10%. On the same structures and one k-point, VASP differed from our DFT code by a mean 0.7% in both 173 reaction energies (0.01 eV) and 100 removal energies (0.03 eV). Lower structures can still have been missed. A rebuilt layer's shift of levels depends on the structure that its search ended in, which all the methods share. In 76 such layers a second search moved it by a mean 22% (0.24 eV) in r²SCAN+rVV10, and by up to 2 eV, with a change of sign. It moved 78 plain overlayers' shifts by a mean 4%, and seven of those by 0.05 to 0.5 eV.", "lowest_structure_in_r²SCAN+rVV10": "Back bonds broken in the cell: 15. Added atoms that lie beneath a neighbour, other than H on N, O or a halogen: 1. Atoms other than H, N, O, S and halogens that lie over 1.2 Å from the starting places that they best match: 1 Ga (up to 1.2 Å), 1 In (up to 4.1 Å) and 3 Zn (up to 5.6 Å; 3 lifted by over 1.5 Å, and at most 2.7). Still whole: 0 of the 9 HCl. New bonds among the surface's own atoms: 3 In–O, 3 Ga–O and 4 Zn–O.", "reaction_energies_eV (negative is downhill)": [{"reaction": "HCl(g) → HCl(surface, split or whole)", "mean_from_the_starting_surface": {"r²SCAN+rVV10": -1.79, "RPBE": -1.07, "rev-vdW-DF2": -1.57, "HSE06": -1.5}, "methods_on_its_sign": "they agree", "mean_from_7_to_9_in_the_cell": {"r²SCAN+rVV10": -1.1, "RPBE": -0.34, "rev-vdW-DF2": -0.92, "HSE06": -0.84}}], "taking_off_an_atom": {"about": "The energy to take one atom of the surface into the gas, alone or with ligands from within 5 Å. PET-MAD-S ranked up to 12 unlike atoms that have enough within that reach, mostly with only their own and the nearest others, and DFT relaxed what the easiest of those left behind. That had no further search, so each value is an upper bound on its reaction's energy in this cell. A lone atom was taken from a modified site. Bonds and moves are net changes, since a like atom can drop into the hole. Only these products were tried.", "from_this_surface": [{"leaves_as": "InCl₃(g)", "its_unpaired_electrons_in_r²SCAN+rVV10": 0, "energy_eV": {"r²SCAN+rVV10": 4.39, "RPBE": 1.89, "rev-vdW-DF2": 3.8, "HSE06": 3.0}, "methods_on_the_sign": "they agree", "bonds_cut": {"In–O": 2, "In–Cl": 1, "Zn–Cl": 1}, "net_bonds_gained_by_the_rest": {"In–O": 1}, "its_ligands": "It had 2 of its 3 ligands, and took 1 from other atoms.", "atoms_tried": 1, "largest_move_of_the_rest_Å": 3.14, "with_the_rest_in_its_lowest_known_form": {"about": "Another calculation reached a lower structure of the remaining atoms, by taking InCl₃ off the surface with added HCl (9 in the cell), in another structure of that surface. Getting there from this one may take several hops, which weren't calculated.", "energy_eV": {"r²SCAN+rVV10": 3.2, "RPBE": 0.33, "rev-vdW-DF2": 2.54, "HSE06": 1.81}}}, {"leaves_as": "GaCl₃(g)", "its_unpaired_electrons_in_r²SCAN+rVV10": 0, "energy_eV": {"r²SCAN+rVV10": 4.19, "RPBE": 1.97, "rev-vdW-DF2": 3.6, "HSE06": 3.1}, "methods_on_the_sign": "they agree", "bonds_cut": {"Ga–O": 5, "Ga–Cl": 1, "In–Cl": 2, "Zn–Cl": 2}, "net_bonds_gained_by_the_rest": {"Zn–O": 3, "In–O": 2, "Zn–Cl": -1}, "its_ligands": "It had 1 of its 3 ligands, but by the net change it left 1 of those behind, and took 3 from other atoms.", "atoms_tried": 4, "largest_move_of_the_rest_Å": 3.27}, {"leaves_as": "ZnCl₂(g)", "its_unpaired_electrons_in_r²SCAN+rVV10": 0, "energy_eV": {"r²SCAN+rVV10": 2.18, "RPBE": 0.57, "rev-vdW-DF2": 1.75, "HSE06": 1.39}, "methods_on_the_sign": "they agree", "bonds_cut": {"Zn–O": 1, "Zn–Cl": 2}, "its_ligands": "It had 2 of its 2 ligands already.", "atoms_tried": 4, "largest_move_of_the_rest_Å": 1.29}, {"leaves_as": "H₂O(g)", "its_unpaired_electrons_in_r²SCAN+rVV10": 0, "energy_eV": {"r²SCAN+rVV10": 1.61, "RPBE": 0.64, "rev-vdW-DF2": 1.28, "HSE06": 1.26}, "methods_on_the_sign": "they agree", "bonds_cut": {"Zn–O": 1, "Ga–O": 2, "O–H": 1}, "net_bonds_gained_by_the_rest": {"Zn–O": 1}, "its_ligands": "It had 1 of its 2 ligands, and took 1 from other atoms.", "atoms_tried": 11, "largest_move_of_the_rest_Å": 2.45}]}, "the_modified_layer": {"about": "All in r²SCAN+rVV10, as means over each group. For the surface's own atoms, two numbers are the values before and after the modification. Bonds are judged by distance. A back bond joins two of the starting surface's atoms, other than H and terminal groups, and counts as broken once it's 25% longer or another atom has gone into it. ICOHP (more negative for a stronger covalent bond, and not a bond energy) and the bond order ICOBI come from our DFT code's own, still provisional projection, and compare only between bonds of the same elements. Bader's charges are left out where their basins are in doubt. Löwdin's depend on the projection, and show only trends.", "added_atoms": [{"atoms": "2 Cl, bonded to 2 Zn", "height_over_those_Å": 1.66, "Bader_charge_e": -0.61, "Löwdin_charge_e": -0.59, "Cl–Zn": {"length_Å": 2.362, "range_Å": [2.26, 2.62], "ICOHP_eV": -1.66, "ICOBI": 0.25}}, {"atoms": "2 Cl, bonded to 1 In", "height_over_those_Å": 1.93, "Bader_charge_e": -0.61, "Löwdin_charge_e": -0.3, "Cl–In": {"length_Å": 2.383, "range_Å": [2.32, 2.45], "ICOHP_eV": -5.26, "ICOBI": 0.73}}, {"atoms": "1 Cl, bonded to 1 Zn", "height_over_those_Å": 0.69, "Bader_charge_e": -0.64, "Löwdin_charge_e": -0.59, "Cl–Zn": {"length_Å": 2.178, "ICOHP_eV": -2.41, "ICOBI": 0.37}}, {"atoms": "1 Cl, bonded to 1 Ga and 1 Zn", "height_over_those_Å": 0.87, "Bader_charge_e": -0.57, "Löwdin_charge_e": -0.28, "Cl–Zn": {"length_Å": 2.398, "ICOHP_eV": -1.19, "ICOBI": 0.16}, "Cl–Ga": {"length_Å": 2.199, "ICOHP_eV": -6.36, "ICOBI": 0.77}}, {"atoms": "1 Cl, bonded to 1 Ga and 1 Zn, with at least one of those over 0.6 Å above it", "height_over_those_Å": 0.21, "Bader_charge_e": -0.63, "Löwdin_charge_e": -0.37, "Cl–Ga": {"length_Å": 2.41, "ICOHP_eV": -4.1, "ICOBI": 0.47}, "Cl–Zn": {"length_Å": 2.281, "ICOHP_eV": -1.6, "ICOBI": 0.24}}, {"atoms": "1 Cl, bonded to 1 In and 1 Zn", "height_over_those_Å": 0.84, "Bader_charge_e": -0.58, "Löwdin_charge_e": -0.39, "Cl–In": {"length_Å": 2.592, "ICOHP_eV": -3.5, "ICOBI": 0.47}, "Cl–Zn": {"length_Å": 2.222, "ICOHP_eV": -2.14, "ICOBI": 0.33}}, {"atoms": "1 Cl, bonded to 1 Ga", "height_over_those_Å": 1.83, "Bader_charge_e": -0.64, "Löwdin_charge_e": -0.29, "Cl–Ga": {"length_Å": 2.211, "ICOHP_eV": -6.27, "ICOBI": 0.77}}, {"atoms": "9 H, bonded to 1 O", "height_over_those_Å": 0.11, "Bader_charge_e": 0.62, "Löwdin_charge_e": 0.39, "H–O": {"length_Å": 0.985, "range_Å": [0.97, 1.02], "ICOHP_eV": -9.14, "ICOBI": 0.73}}], "lowest_and_highest_added_atom_over_the_starting_top_Å": [-3.72, 1.62], "mean_distance_to_the_nearest_like_added_atom_Å": {"H": 2.71, "Cl": 3.48}, "the_surface's_atoms": [{"atoms": "3 Ga, bonded to 1 Cl of the added atoms", "rise_Å": -0.23, "Bader_charge_e": [1.92, 1.93], "change_of_Löwdin_charge_e": -0.15, "back_bonds_an_atom": {"before": 4.0, "kept": 3.7, "broken": 0.3, "new": {"O": 0.3}}, "kept_back_bonds": {"to": "O", "length_Å": [1.864, 1.922], "ICOHP_eV": [-5.83, -5.15], "ICOBI": [0.624, 0.532]}}, {"atoms": "1 In, bonded to 1 Cl of the added atoms", "rise_Å": -0.04, "Bader_charge_e": [1.93, 1.91], "change_of_Löwdin_charge_e": -0.04, "back_bonds_an_atom": {"before": 5.0, "kept": 4.0, "broken": 1.0}, "kept_back_bonds": {"to": "O", "length_Å": [2.149, 2.155], "ICOHP_eV": [-3.87, -3.75], "ICOBI": [0.466, 0.453]}}, {"atoms": "1 In, bonded to 2 Cl of the added atoms", "rise_Å": 0.49, "Bader_charge_e": [1.84, 1.8], "change_of_Löwdin_charge_e": -0.25, "back_bonds_an_atom": {"before": 4.0, "kept": 1.0, "broken": 3.0, "new": {"O": 1.0}}, "kept_back_bonds": {"to": "O", "length_Å": [2.077, 2.047], "ICOHP_eV": [-4.49, -4.74], "ICOBI": [0.555, 0.627]}}, {"atoms": "9 O, bonded to 1 H of the added atoms", "rise_Å": -0.02, "Bader_charge_e": [-1.26, -1.28], "change_of_Löwdin_charge_e": 0.12, "back_bonds_an_atom": {"before": 2.9, "kept": 1.9, "broken": 1.0, "new": {"In": 0.1, "Zn": 0.3}}, "kept_back_bonds": {"to": "Ga, In, Zn", "length_Å": [1.922, 1.974], "ICOHP_eV": [-4.59, -3.76], "ICOBI": [0.523, 0.405]}}, {"atoms": "1 Zn, bonded to 1 Cl of the added atoms", "rise_Å": 0.04, "Bader_charge_e": [1.28, 1.36], "change_of_Löwdin_charge_e": 0.01, "back_bonds_an_atom": {"before": 3.0, "kept": 3.0, "new": {"O": 1.0}}, "kept_back_bonds": {"to": "O", "length_Å": [1.905, 2.027], "ICOHP_eV": [-2.29, -1.62], "ICOBI": [0.308, 0.208]}}, {"atoms": "1 lifted Zn, bonded to 1 Cl of the added atoms", "rise_Å": 2.73, "Bader_charge_e": [1.33, 1.32], "change_of_Löwdin_charge_e": -0.02, "back_bonds_an_atom": {"before": 3.0, "kept": 1.0, "broken": 2.0, "new": {"O": 2.0}}, "kept_back_bonds": {"to": "O", "length_Å": [1.919, 1.968], "ICOHP_eV": [-2.4, -1.89], "ICOBI": [0.303, 0.256]}}, {"atoms": "2 lifted Zn, bonded to 3 Cl of the added atoms", "rise_Å": 2.38, "Bader_charge_e": [1.28, 1.22], "change_of_Löwdin_charge_e": -0.08, "back_bonds_an_atom": {"before": 3.5, "kept": 0.5, "broken": 3.0, "new": {"O": 0.5}}, "kept_back_bonds": {"to": "O", "length_Å": [2.209, 1.981], "ICOHP_eV": [-0.96, -1.63], "ICOBI": [0.132, 0.207]}}], "broken_back_bonds_in_the_cell": 15}, "levels_eV": {"about": "The edges are the highest filled and lowest empty levels on the mesh, from the vacuum over the top face. The whole slab's are often states of its untreated back, so the upper half's take only levels with a third or more of their weight above about the starting slab's middle, and can jump by 1 eV or more as a level crosses that share. They are a thin slab's, which may be surface states, and aren't the bulk's ionisation energy or electron affinity.", "edges": {"r²SCAN+rVV10": {"before": {"whole_slab": [-7.22, -5.3], "upper_half": [-7.22, -5.3]}, "after": {"whole_slab": [-7.91, -5.58], "upper_half": [-7.91, -4.73]}}, "HSE06": {"before": {"whole_slab": [-8.01, -4.99], "upper_half": [-8.01, -4.99]}, "after": {"whole_slab": [-8.54, -5.29], "upper_half": [-8.54, -4.44]}}}, "rise_of_the_vacuum_level_over_the_held_atoms'_potential": {"r²SCAN+rVV10": 0.45, "RPBE": 0.48, "rev-vdW-DF2": 0.39, "HSE06": 0.46}}, "other_structures": {"others_that_r²SCAN+rVV10_relaxed_to_within_0.01_to_0.2_eV_a_cell": 3, "some_with_other_sites_or_bonds (which needn't be the next lowest)": [{"r²SCAN+rVV10_energy_above_this_one_eV_a_cell": 0.06, "added_atoms": "9 H bonded to 1 O; 3 Cl bonded to 2 Zn; 2 Cl bonded to 1 Ga; 2 Cl bonded to 1 In; 1 Cl bonded to 1 Ga and 1 Zn; 1 Cl bonded to 1 In and 1 Zn. Broken bonds of the surface's own: 16. New ones: 10."}, {"r²SCAN+rVV10_energy_above_this_one_eV_a_cell": 0.25, "added_atoms": "9 H bonded to 1 O; 3 Cl bonded to 1 Ga and 1 Zn; 2 Cl bonded to 1 In and 1 Zn; 1 Cl bonded to 1 Ga and 1 In; 1 Cl bonded to 1 Zn; 1 Cl bonded to 2 In, with at least one of those over 0.6 Å above it; 1 Cl bonded to 2 Zn. Broken bonds of the surface's own: 16. New ones: 11."}, {"r²SCAN+rVV10_energy_above_this_one_eV_a_cell": 0.48, "added_atoms": "9 H bonded to 1 O; 2 Cl bonded to 1 Ga; 2 Cl bonded to 1 Ga and 1 Zn; 2 Cl bonded to 2 Zn; 1 Cl bonded to 1 In; 1 Cl bonded to 1 In and 1 Zn; 1 Cl bonded to 1 Zn. Broken bonds of the surface's own: 10. New ones: 3."}]}, "structure": {"about": "Relaxed in r²SCAN+rVV10, in Cartesian Å, and without its 37 deepest atoms.", "cell": [[10.829, 0.0, 0.0], [0.318, 10.751, 0.0], [0.0, 0.0, 31.0]], "added": ["Cl 4.06 5.03 14.97", "Cl 10.17 1.04 14.59", "Cl 2.04 8.21 14.41", "Cl 3.18 1.22 14.22", "Cl 6.74 2.04 14.03", "H 10.84 6.90 13.63", "H 0.99 3.50 13.48", "Cl 8.71 8.83 13.43", "Cl 5.29 8.74 13.31", "H 3.53 2.69 12.72", "Cl 6.48 5.62 12.55", "H 1.81 10.39 11.68", "Cl 0.92 1.75 11.58", "H 3.67 6.86 11.53", "H 4.93 0.53 10.74", "H 2.68 10.15 10.10", "H 4.47 7.90 9.71", "H 10.95 5.19 9.63"], "others": ["Zn 5.53 3.87 13.66", "Zn 3.22 9.92 13.53", "O 1.02 4.43 13.22", "Zn 2.79 5.18 13.09", "In 8.95 1.71 12.73", "O 10.83 6.78 12.67", "O 3.94 3.52 12.37", "O 9.17 3.72 12.24", "Ga 10.53 4.98 11.96", "Zn 1.43 8.01 11.87", "O 2.46 9.67 11.72", "Ga 9.24 7.71 11.60", "O 2.79 6.46 11.60", "Ga 6.21 9.13 11.35", "Ga 7.88 4.41 11.01", "O 5.82 0.17 11.01", "O 9.11 5.92 10.99", "O 6.49 3.13 10.84", "O 8.75 1.06 10.79", "O 10.67 8.53 10.70", "O 7.76 8.41 10.66", "Ga 4.65 3.27 10.65", "O 0.77 4.95 10.35", "O 5.40 8.03 10.08", "O 4.08 1.71 9.95", "In 7.03 1.40 9.64", "In 10.34 1.94 9.59", "O 4.24 4.62 9.52", "O 8.85 3.48 9.43", "In 2.45 5.61 9.27", "O 7.13 5.65 9.21", "O 2.46 10.45 9.18", "Ga 7.05 7.53 9.14", "Ga 10.28 9.16 9.05", "O 3.27 7.46 8.89", "Ga 2.79 1.38 8.72", "O 9.95 0.17 8.48", "O 1.29 2.44 8.45", "Ga 8.67 5.01 8.40", "O 8.81 8.17 8.24", "Zn 5.69 4.56 8.23", "O 10.41 5.48 8.15", "O 6.69 0.15 8.01", "Zn 2.42 8.98 7.97", "O 6.47 2.80 7.96", "O 0.62 8.45 7.81", "O 6.29 7.77 7.38", "Zn 4.38 7.15 7.38", "O 2.18 5.18 7.18", "O 3.68 0.93 7.12", "In 0.57 3.85 6.89", "In 10.23 7.10 6.84", "In 7.68 9.35 6.78", "Zn 8.08 2.97 6.75", "O 9.91 2.41 6.73", "Ga 10.22 0.60 6.68"]}, "run_times": ["r²SCAN+rVV10 relaxation of the starting surface in our DFT code, with other functionals' single points (93 atoms): 1,005 s on 16 vCPUs (Intel Xeon).", "r²SCAN+rVV10 relaxations of a gas in our DFT code, with other functionals' single points, 5 runs (2 to 4 atoms): 89 to 800 s each on 8 vCPUs (AMD EPYC, Intel Xeon).", "relaxations with the treatment undone, on the learned potential PET-MAD-S (1.6): 25 s on 16 vCPUs (Intel Xeon 6975P-C).", "HSE06 single points in our DFT code, from r²SCAN+rVV10's states (93 atoms): 36 s on one H200.", "basin hopping on the learned potentials PET-MAD-XS and PET-MAD-S (1.6), 4 runs (111 atoms): 1,847 to 4,986 s each on 16 vCPUs (AMD EPYC, Intel Xeon).", "random changes to structures, with no calculation: 7 s on 4 vCPUs (Intel Xeon).", "relaxations with a learned potential, and not DFT, 4 runs (111 atoms): 2 to 20 s each on one shared H100.", "r²SCAN+rVV10 relaxations of a coverage's candidates in our DFT code, with other functionals' single points, 2 runs (111 atoms): 1,468 to 2,708 s each on 16 vCPUs (AMD EPYC, Intel Xeon 6975P-C).", "r²SCAN+rVV10 relaxations of the surfaces that products leave behind, in our DFT code, with other functionals' single points (108 atoms): 3,729 s on 16 vCPUs (Intel Xeon 6975P-C).", "HSE06 single points in our DFT code, from r²SCAN+rVV10's states (111 atoms): 139 s on one H100."]}